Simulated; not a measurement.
{"formula": "LiBi3O4Cl2", "space_group": "Amm2", "property": "Bader charges", "method": {"name": "r²SCAN, with Bader's analysis of the density", "program": "our DFT code", "known_error": "In our tests on over 100 crystals, our DFT code's and VASP's mean charges of an element differed by 0.01 e in the median, and by about 0.3 e at most, in perchlorates, where our DFT code's match a calculation with all the electrons."}, "notes": ["A Bader charge is not an oxidation state: in a salt it's usually smaller, and in an alloy it also counts how the atoms share the space.", "Our own script averages the atoms' charges, and gives any maximum of the density on a bond between two like atoms of a non-metal or metalloid to those atoms.", "The values leave out spin–orbit coupling.", "The remaining notes are on the crystal's structure and ground state.", "With spin–orbit coupling a gap in r²SCAN is usually too narrow, so it needn't be nearer the real one than the gap without."], "structure": {"cell": {"a": 5.453, "b": 5.458, "c": 12.173}, "sites": [["Li", "2a", 0, 0, 0], ["Bi", "2a", 0, 0, 0.3543], ["Bi", "2b", 0.5, 0, 0.5451], ["Bi", "2b", 0.5, 0, 0.8576], ["O", "8f", 0.2527, 0.2463, 0.45], ["Cl", "2a", 0, 0, 0.7127], ["Cl", "2b", 0.5, 0, 0.2026]], "relaxed_in": "r²SCAN", "starting_structure": "a calculated one from the Materials Project"}, "values": {"mean_charges_e": {"Li": 0.91, "Bi": 1.9, "O": -1.27, "Cl": -0.77}, "mean_basin_volumes_Å3": {"Li": 3.7, "Bi": 19.6, "O": 14.2, "Cl": 30.5}}, "ground_state": {"method": "r²SCAN", "program": "our DFT code", "energy_above_hull_meV_per_atom": 6, "magnetic_order": "none"}, "notes_on_the_results": {"notes": ["The remaining notes are on the crystal's structure and ground state.", "The crystal lies 6 meV per atom above another structure of this formula, one from the Materials Project in space group Cmcm.", "Without spin–orbit coupling, a wide gap in r²SCAN of an oxide of Bi is typically within about 10% of the measured edge of absorption."]}, "run_times": {"this_property": ["Our DFT code, r²SCAN single point with Bader charges (10 atoms, 200 k-points): 36 s on 4 vCPUs (Intel Xeon)."]}}